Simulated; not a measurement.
{"formula": "Sr6As2PN", "space_group": "P2_1/c", "property": "refractive index and optical absorption", "method": {"name": "r²SCAN+rVV10 by independent particles, moved to HSE06's gap, without excitons, local fields, phonons or spin–orbit coupling", "program": "dft", "known_error": "In our tests on 54 crystals with direct gaps over 1.2 eV, it missed the refractive index measured below the gap by 3% on average, while Abbe numbers were about a quarter too high, and absorption near the edge was often only half the measured."}, "notes": ["The onsets share the error of HSE06's gap. In our tests on 150 semiconductors to which it gave 1 to 4 eV, HSE06 missed the measured gap by 0.3 eV on average, and was up to about 1 eV too narrow in ionic ones.", "The remaining notes are on the crystal's structure and ground state.", "The gap in r²SCAN+rVV10 is typically 20 to 30% too narrow, by our tests."], "caution": "Some of these results are doubtful; see the notes after them.", "values": {"refractive_index_at_long_wavelengths": 2.66, "electronic_permittivity": 7.09, "refractive_index_at_589_nm": 3.2, "refractive_index_at_589_nm_by_polarisation": {"nearly perpendicular to the bc plane": 3.06, "at 4° from c": 3.2, "along b": 3.33}, "birefringence_at_long_wavelengths": 0.074, "birefringence_at_589_nm": 0.27, "abbe_number": null, "onset_of_direct_absorption_at_1_per_μm_eV": 1.58, "onset_above_band_gap_eV": 0.11, "onset_of_direct_absorption_at_10_per_μm_eV": 2.39, "direct_absorption_at_589_nm_per_μm": 3.3, "efficiency_of_an_ideal_solar_cell_0.5_μm_thick_by_direct_absorption_percent": 27.8}, "structure": {"cell": {"a": 7.318, "b": 7.755, "c": 12.783, "beta": 124.82}, "sites": [["Sr", "4e", 0.1521, 0.0492, 0.2658], ["Sr", "4e", 0.264, 0.6802, 0.0559], ["Sr", "4e", 0.385, 0.2084, 0.0612], ["As", "4e", 0.2698, 0.0694, 0.7492], ["P", "2a", 0, 0, 0], ["N", "2d", 0.5, 0, 0.5]], "relaxed_in": "r²SCAN+rVV10", "starting_structure": "a calculated one from the Alexandria database"}, "ground_state": {"method": "r²SCAN+rVV10", "program": "dft", "energy_above_hull_meV_per_atom": 41, "magnetic_order": "none"}, "notes_on_the_results": {"notes": ["Every transition is moved up by 0.28 eV, which makes the least direct gap 1.47 eV, as in HSE06. That is also its band gap.", "The transition across r²SCAN+rVV10's least direct gap, at Γ, is weak: its Kane energy 2|p|²/m is 0.86 eV, as a mean over polarisations. The first transition at that point whose mean Kane energy is 1 eV or more lies 0.06 eV higher.", "Some polarisation reaches 1 per μm at 1.54 eV, and at 1.65 eV all of them do, a spread of 0.11 eV. The first polarisation lies at 48° from c and the last at 9° from c, 57° apart.", "Up to 8 eV, the mean ε₂, smoothed, has peaks of 11 at 3.3 eV and 9.8 at 4.0 eV.", "Light of 589 nm lies above the direct gap, so the index there is the real part of a complex one, which we haven't tested and which can change fast with the wavelength. The mean index rises by 0.4395 from 656 to 486 nm, for an Abbe number of 5.0, which doesn't count, since the crystal absorbs at or near those wavelengths.", "Sunlight (AM1.5G) offers 30.0 mA/cm² above the band gap of 1.47 eV, of which a film 500 nm thick on a mirror, with no reflection at its front, absorbs 25.8. With only the radiative loss of a perfect absorber with that gap, a film's efficiency would be 27.8%."]}, "run_times": {"this_property": ["HSE06 single point with band energies (20 atoms, 36 k-points, bands at 7 k-points): 2.2 min on 32 vCPUs (AMD EPYC).", "r²SCAN+rVV10 single point with independent-particle optics, 2 runs (20 atoms, 36 k-points): 18 s (1 k-point for the optics, 92 empty bands) and 7.6 min (165 empty bands) on 16 vCPUs (AMD EPYC).", "Together these used 3.3 vCPU-hours."]}}